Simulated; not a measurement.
{"formula": "VOF2", "space_group": "P1", "property": "refractive index and optical absorption", "method": {"name": "r²SCAN+U by independent particles, moved to HSE06's gap, without excitons, local fields, phonons or spin–orbit coupling", "program": "dft", "known_error": "We have no test on magnets, and in our tests on 54 other crystals with direct gaps over 1.2 eV, it missed the refractive index measured below the gap by 3% on average."}, "notes": ["In a magnet one shift for all transitions is crude, and those within an ion's own shell, which colour many such crystals, are missing.", "HSE06 can hold up moments and open a false gap in a compound that is really a metal, as many with one d electron or a mixed valence are.", "The onsets share the error of HSE06's gap. In our tests on seven magnetic oxides of Ti or V, HSE06's gap was 0.9 to 2.2 eV wider than the measured one.", "Coordinates of k are in the reciprocal axes of the conventional cell.", "The remaining notes are on the crystal's structure and ground state.", "In our tests on five chlorides and bromides, the gap in r²SCAN with a U was up to 1.5 eV too narrow. We have tested no fluoride, whose gap may be several eV too narrow.", "r²SCAN+U can choose the wrong magnetic order, or give one to a crystal that really has none."], "caution": "The crystal's structure or ground state is in some doubt; see the notes after the results.", "values": {"refractive_index_at_long_wavelengths": 2.0, "electronic_permittivity": 4.02, "refractive_index_at_589_nm": 2.22, "refractive_index_at_589_nm_by_polarisation": {"at 54° from a": 1.99, "at 43° from b": 2.11, "at 43° from c": 2.52}, "birefringence_at_long_wavelengths": 0.344, "birefringence_at_589_nm": 0.532, "abbe_number": null, "onset_of_direct_absorption_at_1_per_μm_eV": 2.38, "onset_above_band_gap_eV": 0.02, "onset_of_direct_absorption_at_10_per_μm_eV": 2.65, "direct_absorption_at_589_nm_per_μm": 0, "efficiency_of_an_ideal_solar_cell_0.5_μm_thick_by_direct_absorption_percent": 14.3}, "structure": {"cell": {"a": 5.116, "b": 5.136, "c": 13.096, "alpha": 90.02, "beta": 89.56, "gamma": 60.37}, "sites": [["V", "1a", 0, 0, 0], ["V", "1a", 0.0131, 0.9737, 0.5094], ["V", "1a", 0.3789, 0.2572, 0.3376], ["V", "1a", 0.4001, 0.3193, 0.8338], ["V", "1a", 0.6898, 0.6254, 0.1654], ["V", "1a", 0.7045, 0.6499, 0.6717], ["O", "1a", 0.283, 0.0785, 0.4193], ["O", "1a", 0.592, 0.9988, 0.2552], ["O", "1a", 0.602, 0.3979, 0.7552], ["O", "1a", 0.7159, 0.0682, 0.9249], ["O", "1a", 0.782, 0.3332, 0.0911], ["O", "1a", 0.8016, 0.9065, 0.5878], ["F", "1a", 0.0181, 0.411, 0.2618], ["F", "1a", 0.0208, 0.5832, 0.7629], ["F", "1a", 0.1122, 0.6591, 0.4164], ["F", "1a", 0.1281, 0.2372, 0.9233], ["F", "1a", 0.3033, 0.6461, 0.9278], ["F", "1a", 0.3565, 0.9147, 0.0889], ["F", "1a", 0.3838, 0.7185, 0.582], ["F", "1a", 0.4299, 0.5763, 0.2574], ["F", "1a", 0.43, 0.9828, 0.7556], ["F", "1a", 0.6921, 0.2496, 0.4184], ["F", "1a", 0.9575, 0.7372, 0.0941], ["F", "1a", 0.9737, 0.3196, 0.5882]], "relaxed_in": "r²SCAN+U (U = 1 eV on V)", "starting_structure": "a calculated one from the Materials Project"}, "ground_state": {"method": "r²SCAN+U", "program": "dft", "energy_above_hull_meV_per_atom": 26, "magnetic_order": "ferromagnetic", "kind_of_order_is_decided_in_this_method": false}, "notes_on_the_results": {"notes": ["Every transition is moved up by 1.05 eV, which makes the least direct gap 2.37 eV, as in HSE06. That is also its band gap.", "The transition across r²SCAN+U's least direct gap, at the zone-boundary point k = (0.5, 0.5, 0.5), is weak: its Kane energy 2|p|²/m is 0.08 eV, as a mean over polarisations. No transition at that point up to 3.0 eV higher has a mean Kane energy of 1 eV.", "Some polarisation reaches 1 per μm at 2.37 eV, and at 2.60 eV all of them do, a spread of 0.23 eV. The first polarisation lies at 36° from a and the last at 44° from b, 87° apart.", "Up to 9 eV, the mean ε₂, smoothed by 0.1 eV, has peaks of 4.2 at 3.0 eV and 3.5 at 6.9 eV.", "The mean index rises by 0.4428 from 656 to 486 nm, for an Abbe number of 2.8, which doesn't count, since the crystal absorbs at or near those wavelengths.", "Sunlight (AM1.5G) offers 8.0 mA/cm² above the band gap of 2.37 eV, of which a film 500 nm thick on a mirror, with no reflection at its front, absorbs 7.5. With only the radiative loss of a perfect absorber with that gap, a film's efficiency would be 14.3%.", "The remaining notes are on the crystal's structure and ground state.", "The crystal lies 26 meV per atom above another structure of this formula, one from our own calculations in space group Cc.", "The magnetic order is undecided, since the lowest states are too close to rank with confidence."]}, "run_times": {"this_property": ["HSE06 single point with band energies (24 atoms, 24 k-points, bands at 6 k-points, spin-polarised): 2.1 min on 16 vCPUs (AMD EPYC).", "r²SCAN+U single point with independent-particle optics (24 atoms, 140 k-points, 70-point k-mesh for the optics, 199 bands, k·p interpolation between the k-points, spin-polarised): 2.3 min on 16 vCPUs (AMD EPYC).", "r²SCAN+U single point with independent-particle optics (24 atoms, 140 k-points, 1 k-point for the optics, 61 empty bands, spin-polarised): 3.8 min on 16 vCPUs (AMD EPYC).", "Together these used 2.2 vCPU-hours."]}}